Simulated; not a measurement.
{"formula": "La4ZnAl2", "space_group": "R-3m", "property": "Bader charges", "method": {"name": "r²SCAN, with Bader's analysis of the density", "program": "our DFT code", "known_error": "In our tests on over 100 crystals, our DFT code's and VASP's mean charges of an element differed by 0.01 e in the median, and by about 0.3 e at most, in perchlorates, where our DFT code's match a calculation with all the electrons."}, "notes": ["Sites are numbered by element in the order of the structure's list, and are given only where an element's atoms differ by 0.05 e or more.", "A Bader charge is not an oxidation state: in a salt it's usually smaller, and in an alloy it also counts how the atoms share the space.", "Our own script averages the atoms' charges, and gives any maximum of the density on a bond between two like atoms of a non-metal or metalloid to those atoms.", "Electrons between the atoms, as in an electride, count as an atom's unless the density has a maximum there."], "values": {"mean_charges_e": {"La": 1.01, "Zn": -0.8, "Al": -1.62}, "charges_of_unlike_sites_e": {"La1": 0.95, "La2": 1.07}, "mean_basin_volumes_Å3": {"La": 28.8, "Zn": 25.3, "Al": 36.4}}, "structure": {"cell": {"a": 5.341, "c": 25.889}, "sites": [["La", "6c", 0, 0, 0.1267], ["La", "6c", 0, 0, 0.3779], ["Zn", "3a", 0, 0, 0], ["Al", "6c", 0, 0, 0.2517]], "relaxed_in": "r²SCAN", "starting_structure": "a calculated one from the Alexandria database"}, "ground_state": {"method": "r²SCAN", "program": "our DFT code", "energy_above_hull_meV_per_atom": 101, "magnetic_order": "none"}, "run_times": {"this_property": ["Our DFT code, r²SCAN single point with Bader charges (7 atoms, 500 k-points): 28 s on 4 vCPUs (Intel Xeon)."]}}